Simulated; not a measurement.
{"material": "amorphous SiO₂/largely crystalline HfO₂ with an oxide layer of 75% Te and 25% Zr", "family": "dipole layers between amorphous silica and largely crystalline hafnia", "design": {"dopant": "Te", "codopant": "Zr", "share": 25}, "added_cations_1e14_per_cm2": {"Te": 5.44, "Zr": 1.81}, "method": "Learned potentials made this structure. NEP89 quenched the two films, and PET-MAD relaxed them, and then, with every mass set to 25 u, melted the middle of the stack at 5000 K, held it at 3200 K for 4.5 ps, cooled it to 1400 K in 9 ps and then to 100 K, and relaxed it. r²SCAN at 500 eV (PAW, Γ point, dipole correction) then relaxed it for up to 12 steps, towards 0.12 eV/Å. Atoms tagged 0 stayed where the potentials put them, and those tagged 2 moved as one body. The undoped stacks' and crystalline oxides' values were calculated beforehand in the DFT code, with the same PAW files. A threshold shift is the vacuum step of a blank, which is the same stack with a layer of HfO₂, less this stack's.", "check_against_measurements": "This method missed its check: for six elements, differences between mean shifts were 0.32 V off, where 0.25 was allowed and predicting no change gives 0.44. That supports a large change's direction, and not its size. The other quantities are unchecked. No measured shift was compared for Te. No measured shift was compared for Zr.", "limits": "There is no silicon channel, gate metal or fixed charge, and the layer was put at the interface by hand. The potentials have no explicit long-range electrostatics. PET-MAD's energies favour large dipoles more than r²SCAN's do, so it probably exaggerates differences between layers. The slab's free faces can set its gap. The melt's height is fixed by an assumed volume for each oxide, which the added thickness mostly repeats.", "note": "This is one small glass. Its step scatters from glass to glass by 0.6 to 1.2 V, depending on the layer, so only the mean of many is a prediction. A state's shares are as the DFT code divides it among the atoms, and another division would give other shares.", "zero_of_the_shifts": "The blank only adds HfO₂ to HfO₂, which should shift nothing, yet its vacuum step lies 0.26 ± 0.05 V from that of the stack with no layer, for an unknown cause. So the zero of these shifts is unsure by about that much, and those from the blank were mostly more negative than the measured ones.", "threshold_shift_of_all_cells_V": {"mean": -0.697, "standard_error": 0.067, "cells": 126, "mean_from_the_stack_with_no_layer": -0.439}, "r2SCAN": {"vacuum_step_hafnia_less_silica_eV": -0.755, "slab_gap_eV": 3.405, "highest_filled_state_shares": {"O": 0.9, "Si": 0.0, "Hf": 0.04, "Te": 0.06, "Zr": 0.0}, "lowest_empty_state_shares": {"O": 0.42, "Si": 0.03, "Hf": 0.04, "Te": 0.51, "Zr": 0.0}, "threshold_shift_V": -1.63, "largest_force_left_eV_per_angstrom": 0.246, "dopants": {"Te": {"effective_coordination_number": 3.14, "oxygen_bond_angstrom": 1.911, "share_of_its_oxygens_on_Si": 0.22, "share_of_its_oxygens_on_Hf": 0.67}, "Zr": {"effective_coordination_number": 4.35, "oxygen_bond_angstrom": 2.013, "share_of_its_oxygens_on_Si": 0.22, "share_of_its_oxygens_on_Hf": 0.78}}, "Si_O_Si_bridges": 42, "oxygens_on_one_Si": 12, "O_O_bonds": 0}, "structure_from_the_learned_potentials": {"cell_angstrom": [10.5, 10.5, 30.0], "elements": "O Si Si Si O O O Si O O O Si Si O Si O Si Si Si O Si O O Si O O O Si Si O O O O O Si O O Si O O Si O O O O Si O O Si O O O O Si O Si O O O Si Si O O Si O O O O O O O O Hf O O Hf O O O O Hf O O Hf Hf O Hf O O O Hf O Hf O O O O O Hf O Hf O O O Hf O O Hf O O Hf Hf O O Hf O O O O Hf Hf O O O O Hf O Hf O O Hf O O O Hf O O O Hf O Hf O O Hf Te O O O Te O O O O O O O O O O Zr Zr Te Te Te O O O Te", "tags": "111000111110010001101110010110011100010110000011001010110000011100100001212122111212211222111112212121112212111121222211221111222212112222221121111111111111111111111111", "positions_angstrom": [[2.936, 3.583, 12.226], [4.468, 3.551, 11.612], [6.373, 7.396, 9.275], [1.159, 3.825, 6.055], [6.919, 7.622, 6.071], [6.469, 1.469, 6.292], [10.052, 4.069, 9.958], [9.421, 2.632, 10.439], [9.86, 0.05, 13.017], [8.028, 10.38, 11.034], [3.056, 6.005, 15.507], [8.874, 3.632, 6.38], [10.361, 4.846, 8.556], [1.749, 1.919, 16.505], [3.841, 4.795, 5.859], [1.033, 4.197, 7.642], [7.846, 0.888, 6.97], [7.25, 0.937, 10.065], [4.623, 9.885, 10.02], [4.77, 3.497, 5.46], [5.905, 6.304, 12.066], [9.826, 1.375, 9.53], [9.004, 4.517, 14.293], [8.081, 8.376, 6.955], [1.217, 0.791, 8.292], [6.843, 6.594, 13.377], [1.856, 8.238, 7.473], [2.231, 1.488, 18.02], [0.323, 0.105, 9.403], [8.982, 2.022, 6.674], [10.392, 9.069, 8.924], [5.187, 2.302, 12.342], [5.497, 8.571, 9.887], [9.299, 9.269, 20.113], [2.26, 1.358, 7.189], [3.602, 4.779, 7.458], [3.718, 9.927, 8.682], [8.638, 9.667, 12.349], [2.317, 4.683, 5.266], [7.792, 2.454, 10.487], [2.495, 2.761, 13.557], [7.567, 8.204, 8.514], [1.594, 2.268, 6.04], [10.159, 4.002, 5.429], [4.715, 6.122, 5.537], [6.066, 3.047, 6.343], [5.397, 4.785, 12.084], [5.64, 0.663, 10.126], [0.318, 7.854, 7.948], [0.245, 6.421, 8.722], [0.943, 0.065, 10.915], [8.157, 9.908, 6.413], [1.707, 1.383, 13.145], [4.162, 3.597, 8.4], [10.189, 2.337, 11.853], [3.57, 8.423, 12.434], [7.372, 3.883, 5.819], [3.384, 2.216, 8.001], [7.768, 0.681, 8.555], [3.17, 9.232, 7.306], [5.41, 7.195, 6.547], [4.204, 3.727, 10.003], [6.705, 6.514, 10.608], [0.48, 0.932, 12.219], [5.585, 6.609, 8.062], [2.811, 0.039, 6.413], [3.696, 9.632, 11.334], [9.612, 7.793, 6.827], [8.996, 4.578, 7.703], [4.389, 8.449, 6.615], [5.712, 3.369, 7.915], [4.487, 7.154, 11.996], [4.163, 0.079, 24.305], [9.459, 5.322, 21.031], [5.635, 0.08, 22.92], [7.667, 0.14, 20.525], [2.87, 8.836, 24.677], [8.155, 7.078, 22.726], [6.964, 8.766, 21.157], [9.455, 7.018, 16.625], [8.244, 6.262, 14.963], [8.158, 3.579, 22.727], [4.365, 8.446, 16.695], [4.163, 3.579, 24.308], [6.747, 5.332, 23.211], [2.177, 2.983, 18.689], [5.716, 2.291, 14.314], [5.63, 7.08, 22.918], [0.064, 1.829, 24.728], [0.063, 8.83, 24.73], [0.469, 0.094, 20.472], [8.333, 2.294, 16.214], [8.115, 3.853, 20.542], [9.305, 3.751, 18.891], [1.99, 5.362, 20.984], [2.91, 0.08, 22.719], [5.311, 8.828, 24.733], [1.146, 8.593, 21.067], [9.415, 3.579, 24.308], [6.718, 3.799, 18.918], [1.496, 5.334, 23.206], [4.377, 3.084, 20.299], [4.166, 8.896, 13.838], [8.359, 6.896, 19.177], [1.5, 1.831, 23.204], [0.379, 7.083, 22.915], [6.206, 4.086, 15.164], [6.75, 1.829, 23.213], [4.476, 7.693, 20.103], [6.942, 2.03, 21.024], [2.462, 7.186, 20.04], [9.798, 7.23, 20.773], [5.635, 3.58, 22.921], [6.751, 5.343, 21.064], [1.499, 8.832, 23.203], [0.384, 0.081, 22.914], [0.061, 5.331, 24.73], [5.308, 5.331, 24.734], [3.71, 2.508, 14.568], [2.537, 3.461, 20.601], [9.413, 7.08, 24.307], [8.161, 0.073, 22.727], [2.983, 6.254, 18.229], [7.492, 1.079, 18.566], [3.725, 0.827, 18.251], [4.497, 9.335, 18.624], [2.908, 3.582, 22.723], [9.418, 0.077, 24.307], [8.121, 5.332, 24.681], [8.124, 1.832, 24.682], [8.232, 8.328, 17.54], [2.868, 5.336, 24.677], [9.502, 8.363, 11.717], [7.91, 5.168, 16.797], [6.748, 8.83, 23.211], [2.903, 7.089, 22.721], [0.382, 3.582, 22.915], [2.871, 1.833, 24.676], [4.16, 7.082, 24.306], [5.311, 1.829, 24.733], [9.768, 5.474, 18.033], [0.466, 6.746, 19.214], [8.121, 8.829, 24.684], [5.519, 2.039, 19.131], [2.265, 3.893, 16.262], [9.401, 1.293, 20.38], [1.921, 8.091, 12.625], [5.316, 2.691, 17.168], [9.197, 2.662, 14.482], [2.616, 8.792, 18.796], [7.669, 2.164, 13.575], [7.18, 7.909, 15.846], [1.5, 3.722, 14.467], [1.108, 0.507, 18.666], [5.869, 0.464, 15.139], [1.545, 1.768, 21.118], [0.618, 4.65, 16.813], [5.632, 0.094, 19.796], [6.413, 8.373, 18.463], [5.948, 9.119, 14.696], [6.402, 7.163, 20.211], [0.266, 7.111, 12.387], [2.692, 7.395, 16.706], [9.181, 1.436, 17.773], [9.995, 7.106, 14.062], [9.049, 10.094, 17.15], [7.468, 9.326, 13.366], [6.06, 4.469, 17.079]]}, "structure_after_r2SCAN": {"cell_angstrom": [10.5, 10.5, 30.0], "elements": "O Si Si Si O O O Si O O O Si Si O Si O Si Si Si O Si O O Si O O O Si Si O O O O O Si O O Si O O Si O O O O Si O O Si O O O O Si O Si O O O Si Si O O Si O O O O O O O O Hf O O Hf O O O O Hf O O Hf Hf O Hf O O O Hf O Hf O O O O O Hf O Hf O O O Hf O O Hf O O Hf Hf O O Hf O O O O Hf Hf O O O O Hf O Hf O O Hf O O O Hf O O O Hf O Hf O O Hf Te O O O Te O O O O O O O O O O Zr Zr Te Te Te O O O Te", "tags": "111000111110010001101110010110011100010110000011001010110000011100100001212122111212211222111112212121112212111121222211221111222212112222221121111111111111111111111111", "positions_angstrom": [[2.76, 3.721, 12.065], [4.337, 3.622, 11.591], [6.351, 7.423, 9.272], [1.159, 3.825, 6.055], [6.919, 7.622, 6.071], [6.469, 1.469, 6.292], [10.048, 4.096, 9.958], [9.371, 2.665, 10.388], [9.787, 0.095, 13.034], [7.972, 10.484, 11.038], [2.637, 6.382, 15.142], [8.874, 3.632, 6.38], [10.361, 4.846, 8.556], [1.53, 2.132, 16.168], [3.841, 4.795, 5.859], [1.033, 4.197, 7.642], [7.846, 0.888, 6.97], [7.2, 1.0, 10.037], [4.612, 9.925, 10.019], [4.77, 3.497, 5.46], [5.757, 6.358, 12.014], [9.818, 1.424, 9.481], [8.702, 4.695, 14.105], [8.081, 8.376, 6.955], [1.217, 0.791, 8.292], [6.66, 6.772, 13.297], [1.856, 8.238, 7.473], [1.951, 1.642, 17.683], [0.29, 0.125, 9.391], [8.982, 2.022, 6.674], [10.392, 9.069, 8.924], [4.941, 2.337, 12.345], [5.535, 8.641, 9.891], [8.872, 9.211, 19.396], [2.26, 1.358, 7.189], [3.602, 4.779, 7.458], [3.718, 9.927, 8.682], [8.559, 9.74, 12.342], [2.317, 4.683, 5.266], [7.743, 2.529, 10.39], [2.298, 2.936, 13.404], [7.567, 8.204, 8.514], [1.594, 2.268, 6.04], [10.159, 4.002, 5.429], [4.715, 6.122, 5.537], [6.066, 3.047, 6.343], [5.277, 4.829, 12.099], [5.593, 0.732, 10.095], [0.318, 7.854, 7.948], [0.245, 6.421, 8.722], [0.857, 0.093, 10.919], [8.157, 9.908, 6.413], [1.632, 1.478, 13.074], [4.162, 3.597, 8.4], [10.066, 2.358, 11.83], [3.441, 8.449, 12.363], [7.372, 3.883, 5.819], [3.384, 2.216, 8.001], [7.768, 0.681, 8.555], [3.17, 9.232, 7.306], [5.41, 7.195, 6.547], [4.182, 3.786, 9.977], [6.614, 6.509, 10.585], [0.384, 0.972, 12.209], [5.585, 6.609, 8.062], [2.811, 0.039, 6.413], [3.645, 9.678, 11.297], [9.612, 7.793, 6.827], [8.996, 4.578, 7.703], [4.389, 8.449, 6.615], [5.712, 3.369, 7.915], [4.328, 7.179, 11.876], [3.779, 0.07, 24.046], [9.12, 5.315, 20.901], [5.252, 0.071, 22.661], [7.391, 0.128, 20.244], [2.487, 8.827, 24.418], [7.772, 7.069, 22.466], [6.685, 8.748, 20.901], [9.189, 7.179, 16.558], [8.029, 6.454, 14.883], [7.775, 3.57, 22.468], [3.885, 8.705, 16.61], [3.779, 3.57, 24.048], [6.364, 5.323, 22.952], [1.865, 3.111, 18.4], [5.477, 2.432, 14.329], [5.247, 7.071, 22.659], [-0.32, 1.82, 24.469], [-0.32, 8.821, 24.471], [0.362, 0.027, 20.012], [7.972, 2.464, 16.011], [7.753, 3.89, 20.319], [9.005, 3.782, 18.736], [1.696, 5.367, 20.692], [2.526, 0.071, 22.46], [4.927, 8.819, 24.474], [0.529, 8.568, 20.875], [9.031, 3.57, 24.049], [6.417, 3.825, 18.645], [1.113, 5.325, 22.947], [4.077, 3.112, 20.004], [4.014, 8.894, 13.783], [7.912, 6.779, 18.999], [1.117, 1.822, 22.945], [-0.005, 7.073, 22.656], [5.965, 4.316, 14.996], [6.367, 1.82, 22.954], [4.056, 7.569, 19.736], [6.674, 2.039, 20.735], [1.958, 7.263, 19.804], [9.273, 7.217, 20.624], [5.251, 3.571, 22.662], [6.374, 5.348, 20.822], [1.116, 8.823, 22.944], [0.0, 0.072, 22.655], [-0.322, 5.322, 24.471], [4.925, 5.322, 24.474], [3.48, 2.827, 14.48], [2.237, 3.463, 20.351], [9.029, 7.071, 24.048], [7.777, 0.064, 22.468], [2.335, 6.731, 17.845], [7.163, 1.106, 18.298], [3.428, 0.966, 17.959], [4.095, 9.417, 18.544], [2.524, 3.573, 22.464], [9.034, 0.068, 24.048], [7.738, 5.323, 24.422], [7.74, 1.823, 24.423], [7.993, 8.478, 17.548], [2.484, 5.326, 24.418], [9.382, 8.43, 11.686], [7.644, 5.271, 16.636], [6.365, 8.821, 22.952], [2.52, 7.08, 22.462], [-0.001, 3.573, 22.656], [2.488, 1.823, 24.417], [3.776, 7.072, 24.047], [4.928, 1.82, 24.474], [9.416, 5.508, 17.859], [0.027, 6.751, 19.083], [7.738, 8.82, 24.424], [5.21, 2.071, 18.819], [1.892, 4.081, 16.021], [9.19, 1.094, 20.088], [1.787, 8.147, 12.502], [5.072, 2.814, 16.838], [8.894, 2.859, 14.327], [2.206, 9.261, 19.217], [7.389, 2.33, 13.423], [6.882, 7.977, 15.777], [1.221, 3.904, 14.204], [0.776, 0.646, 18.171], [5.624, 0.578, 15.056], [1.265, 1.718, 20.795], [0.184, 4.665, 16.544], [5.287, 0.163, 19.579], [6.08, 8.477, 18.303], [5.805, 9.232, 14.605], [5.987, 7.157, 19.952], [0.127, 7.168, 12.355], [2.22, 7.764, 16.258], [8.832, 1.459, 17.477], [9.867, 7.236, 14.025], [8.652, 10.216, 16.715], [7.374, 9.438, 13.348], [5.79, 4.61, 16.89]]}, "run_times": ["melt and quench of 2 cells with the learned potential PET-MAD, 64 runs (168 atoms): 2,189 to 7,628 s each on 4 vCPUs (AMD EPYC, Intel Xeon).", "r²SCAN relaxation, 128 runs (168 atoms): 124 to 956 s each on 16 vCPUs (AMD EPYC, Intel Xeon).", "HSE06 single point, 3 runs (168 atoms): 392 to 545 s each on 16 vCPUs (AMD EPYC)."]}